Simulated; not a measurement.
{"material": "amorphous Si₅₇B₂₄Al₁₉ oxide", "nominal_atomic_percent": {"Al": 6.82, "B": 8.62, "O": 64.09, "Si": 20.47}, "how_its_cells_were_made": "The learned potential PET-MAD-S 1.6 cooled 6 melts of about 103 atoms (starting temperature 4100 to 4500 K) at 110 to 120 K/ps, with its pressure corrected to DFT's, to 45% of their starting temperature, and then to 300 K in a few ps. VASP, in r²SCAN+rVV10 without spin, then relaxed each glass's atoms and volume at 0 K. Springs kept the hot anions from pairing. So fast a quench leaves more disorder than a real glass has, and the composition may really crystallise or unmix.", "cell": "Number 1 of 6. One cell's values scatter about the glass's.", "atoms_in_the_cell": {"Al": 7, "B": 9, "O": 66, "Si": 21}, "structure": {"method": "A learned potential's quench, last relaxed in r²SCAN+rVV10 by our DFT code.", "cubic_cell_side_angstrom": 11.023, "positions_angstrom": {"Al": [[5.18, 10.47, 9.35], [10.63, 8.63, 8.79], [2.17, 5.93, 8.87], [0.63, 0.16, 9.65], [6.12, 1.37, 3.44], [7.99, 9.68, 2.72], [5.74, 5.41, 3.96]], "B": [[8.32, 7.91, 7.08], [6.0, 3.59, 7.34], [1.55, 5.3, 5.02], [9.77, 9.71, 0.28], [5.93, 7.95, 3.23], [2.58, 8.96, 9.38], [8.44, 9.79, 5.53], [4.19, 7.31, 10.06], [9.68, 6.06, 1.22]], "O": [[4.72, 6.14, 5.3], [3.11, 5.51, 1.78], [3.26, 1.0, 1.93], [0.83, 1.66, 8.76], [5.43, 8.5, 4.37], [9.81, 2.73, 0.08], [2.72, 4.59, 5.22], [1.07, 2.79, 6.35], [9.09, 9.65, 1.42], [9.55, 8.0, 7.61], [0.12, 0.42, 6.13], [3.3, 5.76, 7.53], [6.37, 9.36, 8.77], [1.29, 5.72, 3.75], [3.02, 8.1, 2.46], [2.8, 5.12, 10.23], [10.35, 10.56, 8.46], [1.29, 9.38, 9.18], [10.87, 6.57, 1.72], [4.56, 1.11, 4.12], [5.09, 3.95, 6.33], [10.28, 2.26, 4.58], [9.64, 5.34, 0.05], [6.75, 10.97, 2.42], [5.73, 4.04, 2.94], [8.64, 10.08, 4.24], [1.07, 4.34, 8.32], [3.62, 9.74, 9.46], [5.9, 1.99, 1.63], [5.54, 10.79, 0.01], [10.04, 8.74, 10.45], [9.83, 6.49, 4.15], [4.38, 7.4, 0.37], [6.94, 8.33, 2.52], [9.4, 1.49, 2.29], [5.55, 3.3, 8.59], [8.62, 10.75, 6.5], [9.03, 4.04, 3.3], [3.94, 1.93, 10.39], [10.26, 0.07, 0.0], [9.38, 1.98, 7.58], [4.99, 0.8, 8.3], [0.53, 6.67, 8.44], [7.31, 3.56, 6.96], [2.93, 8.05, 5.13], [7.31, 7.15, 7.67], [7.98, 8.55, 5.91], [2.63, 10.26, 3.81], [8.53, 6.14, 1.97], [7.56, 2.02, 4.11], [7.32, 5.84, 4.36], [1.83, 1.56, 4.2], [1.74, 0.56, 10.94], [4.85, 4.18, 0.47], [5.2, 6.74, 2.79], [2.86, 7.56, 9.53], [7.87, 0.98, 0.19], [0.74, 8.29, 3.65], [3.12, 2.74, 7.99], [4.9, 8.21, 6.95], [9.68, 4.68, 7.3], [7.46, 3.89, 0.76], [2.33, 3.13, 0.89], [8.34, 3.8, 9.31], [0.71, 5.66, 6.02], [5.21, 7.03, 9.25]], "Si": [[0.6, 1.7, 5.25], [2.29, 8.71, 3.77], [8.64, 5.6, 3.51], [4.49, 7.81, 5.49], [3.86, 5.0, 6.28], [3.09, 0.77, 3.52], [6.5, 0.58, 0.92], [6.01, 3.63, 1.41], [0.15, 6.8, 3.31], [2.78, 1.59, 0.49], [3.85, 6.92, 1.8], [0.07, 5.4, 7.48], [1.51, 2.78, 7.9], [9.87, 0.45, 7.19], [6.0, 7.95, 8.16], [9.03, 2.43, 3.59], [4.38, 2.16, 8.84], [3.22, 4.43, 0.56], [8.79, 3.98, 10.83], [8.7, 3.45, 7.78], [9.38, 1.31, 0.7]]}}, "density": {"method": "The volume that VASP's r²SCAN+rVV10 gave after the learned potential's quench.", "known_error": "It was 4% from the measured density (root mean square) in 45 oxide glasses and dense films.", "g_per_cm3": 2.4}, "thermal_conductivity": {"method": "Calculated by the harmonic theory of Allen and Feldman, in r²SCAN+rVV10 without spin, by our plane-wave PAW DFT code. That relaxed the cell's atoms again at its volume, to 0.003 eV/Å, and found its force constants by perturbation theory, at 500 eV and Γ. They were interpolated to 4×4×4 wavevectors, with the long-ranged forces of the Born charges. A mode's diffusivity sums its couplings to the others by the heat flux, and we gave that sum's delta function a Gaussian's standard deviation of 1.6 meV, which is four spacings of the lower half of the modes. The modes have Bose–Einstein statistics, and the structure is frozen at every temperature. Anharmonicity, the long free paths of sound waves, any electrons' heat and a film's interfaces are left out.", "known_error": "It usually reads low, and it failed its check on films. For about 55 bulk oxide glasses at room temperature, it gave a median 0.8 of the measured value, and 0.65 to 1.1 for eight in ten. About a quarter of those were measured as diffusivities, which we multiplied by our own heat capacities. For 19 oxide and nitride films the median was 0.8 too, but that range was 0.5 to 1.6, and it predicted the changes between one laboratory's films no better than assuming none. In–Zn and In–Ga–Zn oxides read 0.45 to 0.75, and no oxide of Hf or Zr could be checked. Other temperatures are nearly unchecked, and the cold values can be much lower still, as Si₃N₄'s was at 100 K.", "at_300_k_w_per_m_k": 0.887, "along_x_y_and_z_at_300_k_w_per_m_k": [0.946, 0.814, 0.9], "by_temperature_w_per_m_k": {"100 K": 0.43, "150 K": 0.605, "200 K": 0.729, "250 K": 0.819, "300 K": 0.887, "400 K": 0.98, "500 K": 1.04, "600 K": 1.08}}, "dielectric_response": {"method": "Perturbation theory in r²SCAN+rVV10 by our DFT code, on a shifted 2×2×2 mesh, with the ions' part from the harmonic modes at Γ. One soft mode can dominate that part in a cell.", "known_error": "These weren't themselves checked against measurements. In 356 oxide cells both constants were a median 2% above those of a method in VASP, whose static constant erred by about 25% against measured oxides. That one was 1.6 to 1.8 times too high for five of nine films with much La or Zr, and only 0.4 to 0.6 of the four highest measured constants, those of Nb₂O₅, SrTa₂O₆, LaLuO₃ and a bismuth borate.", "electronic_dielectric_constant": 2.31, "static_dielectric_constant": 4.84, "mean_born_charges_e": {"Al": 2.84, "B": 2.21, "O": -1.63, "Si": 3.23}}, "run_times": ["r²SCAN+rVV10 relaxation, perturbation theory with a field and Allen–Feldman sums in our DFT code (103 atoms): 409 s on 16 vCPUs (AMD EPYC)."]}